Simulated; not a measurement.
{"formula": "CsCuZrS3", "space_group": "Cmcm", "property": "the band gap in the modified Becke–Johnson potential, a semilocal stand-in for a hybrid", "method": {"name": "the mBJ potential, starting from the crystal as relaxed in r²SCAN", "program": "VASP 6.6.1", "run_in": "mBJ", "in_general": "Tran and Blaha's potential (2009) is made for gaps. It is self-consistent on the ground state's structure and magnetic order, without spin–orbit coupling. In our tests against measured gaps, it erred by 0.2 eV without bias for 29 common s–p semiconductors, where r²SCAN was 0.55 too low. mBJ averaged 0.7 too low for wide-gap insulators, 0.4 for empty d shells and 1.3 for copper(I). Open d shells can be far off. VASP gives the potential and its levels, and our own scripts find the band edges.", "caveats": ["The authors of mBJ fitted its two parameters to the measured band gaps of 23 solids, and this crystal may have been among them."]}, "structure": {"cell": {"a": 3.786, "b": 15.514, "c": 9.86}, "sites": [["Cs", "4c", 0, 0.258, 0.25], ["Cu", "4c", 0, 0.5338, 0.25], ["Zr", "4a", 0, 0, 0], ["S", "4c", 0, 0.9459, 0.25], ["S", "8f", 0, 0.3901, 0.5521]], "relaxed_in": "r²SCAN", "starting_structure": "a calculated one from the Alexandria database"}, "values": {"band_gap_in_mBJ_in_eV": 0.91, "excess_of_the_least_direct_gap_over_the_band_gap_in_mBJ_in_eV": 0}, "notes_on_the_results": {"notes": ["Band gap in mBJ, by VASP, on the structure that r²SCAN gave: 0.91 eV, direct, at Γ.", "The potential's strength c, which follows from the cell's mean of |∇ρ|/ρ, is 1.27. Becke and Johnson's own potential has c = 1.", "Band gap in r²SCAN itself, by our DFT code in the ground state: 0.87 eV, direct, at Γ."]}, "run_times": {"this_calculation": ["VASP, mBJ ground state and band-edge search (12 atoms, 81 k-points): 5.5 min on 16 vCPUs (AMD EPYC)."]}}